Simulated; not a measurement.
{"formula": "Sr2In3Bi3", "space_group": "Pmmm", "property": "relaxed structure and formation energy", "method": {"name": "r²SCAN+rVV10", "program": "dft"}, "notes": ["A learned potential took the relaxation's first steps, and DFT finished it. No distortion of lower symmetry was looked for, except any that an order of spins or orbitals brings, so the crystal may be unstable against one.", "The values with spin–orbit coupling rest on a further run, with no atom moved. All the others leave it out.", "The hull is built from a list of measured and predicted phases of these elements, in the same method. Most of those were relaxed by a learned potential and then loosely by DFT, which in a few left the potential's cell as it was.", "Without spin–orbit coupling, which lowers free atoms of Tl, Pb, Bi and Po, the cohesive energy is too high.", "The states at the Fermi level are averaged over about 0.1 eV.", "A label such as In1 counts that element's sites, in the structure's order.", "The formation energy is relative to fcc Sr (ferromagnetic in r²SCAN+rVV10, unlike the real metal; the moments lower that metal by about 8 meV per Sr atom), fcc In and rhombohedral Bi.", "Our list of phases has no other structure of this formula, so none was compared."], "values": {"formation_energy_eV_per_atom": -0.5, "energy_above_hull_meV_per_atom": 72, "cohesive_energy_eV_per_atom": 2.93, "band_gap_eV": 0.0, "states_at_fermi_level_per_eV_per_atom": 0.37, "unenhanced_sommerfeld_coefficient_mJ_per_K2_per_mol_of_atoms": 0.88, "density_g_per_cm3": 7.92, "volume_Å3_per_atom": 30.05, "magnetic_order": "none", "formation_energy_with_spin_orbit_eV_per_atom": -0.507, "band_gap_with_spin_orbit_eV": 0.0, "states_at_fermi_level_with_spin_orbit_per_eV_per_atom": 0.38, "dimensions_of_bonding": 3, "is_polar": false, "nearest_neighbours_Å": {"In–In": 3.32, "In–Bi": 3.41, "Sr–Bi": 3.44, "Bi–Bi": 3.49}, "neighbours": {"Sr": "6 Bi (2 at 3.44, 2 at 3.46 and 2 at 3.52 Å) and 6 In (4 at 3.50 and 2 at 3.54 Å) [cuboctahedron]", "In1": "4 In at 3.32 Å, 4 Bi at 3.49 Å and 4 Sr at 3.54 Å [cuboctahedron]", "In2": "2 In at 3.32 Å, 6 Bi (2 at 3.41, 2 at 3.58 and 2 at 3.66 Å) and 4 Sr at 3.50 Å [cuboctahedron]", "Bi1": "8 In (4 at 3.41 and 4 at 3.49 Å) and 4 Sr at 3.46 Å [cuboctahedron]", "Bi2": "4 Sr at 3.44 Å, 4 Bi at 3.49 Å and 4 In at 3.66 Å [cuboctahedron]", "Bi3": "4 Bi at 3.49 Å, 4 Sr at 3.52 Å and 4 In at 3.58 Å"}, "lowest_mixture_of_other_formulas": [{"formula": "SrIn2Bi2", "space_group": "P6_3/mmc", "share_of_atoms": 0.586, "formation_energy_eV_per_atom": -0.474, "structure_is_by_analogy": true}, {"formula": "Sr5In2Bi6", "space_group": "Pbam", "share_of_atoms": 0.305, "formation_energy_eV_per_atom": -0.859, "structure_is_from": "the Materials Project"}, {"formula": "SrIn6", "space_group": "P4/nbm", "share_of_atoms": 0.109, "formation_energy_eV_per_atom": -0.295, "structure_is_from": "Alexandria"}], "energy_above_that_mixture_meV_per_atom": 72}, "structure": {"cell": {"a": 4.817, "b": 5.058, "c": 9.866}, "sites": [["Sr", "2q", 0, 0, 0.2515], ["In", "1e", 0, 0.5, 0], ["In", "2t", 0.5, 0.5, 0.2312], ["Bi", "1b", 0.5, 0, 0], ["Bi", "1d", 0.5, 0, 0.5], ["Bi", "1g", 0, 0.5, 0.5]], "relaxed_in": "r²SCAN+rVV10", "before_relaxation": {"source": "a calculated one from the Alexandria database", "space_group": "Pmmm", "cell": {"a": 4.933, "b": 5.063, "c": 9.981}, "sites": [["Sr", "2q", 0, 0, 0.2523], ["In", "1e", 0, 0.5, 0], ["In", "2t", 0.5, 0.5, 0.2376], ["Bi", "1b", 0.5, 0, 0], ["Bi", "1d", 0.5, 0, 0.5], ["Bi", "1g", 0, 0.5, 0.5]]}}, "notes_on_the_results": {"notes": ["The relaxed crystal is itself among the listed phases, one from Alexandria.", "No moments survive from a start with parallel spins."], "on_the_method": {"known_error": "On compounds with a large volume per atom in our tests, it missed measured formation enthalpies by 0.06 eV per atom and volumes by 1.7% on average. Its competing phases and elements may have used any of our builds. Put on one zero, their energies agreed within 0.13 meV per atom in nine of ten, but about one magnetic run in fifty ended in another state."}}, "run_times": {"relaxation_and_ground_state": ["The learned potential PET-MAD, first guess at the structure, which DFT may not use (8 atoms): 15 s on 4 vCPUs (Intel Xeon).", "r²SCAN+rVV10 single point, 3 runs (8 atoms): from 10 s (144 k-points, light settings) to 17 s (144 k-points, spin-polarised, light settings) on 4 vCPUs (AMD EPYC), summing to 40 s.", "r²SCAN+rVV10 single point (8 atoms, 392 k-points): 8 s on 16 vCPUs (AMD EPYC).", "r²SCAN+rVV10 relaxation, 2 runs (8 atoms): 14 s (180 k-points, 8 steps) and 14 s (392 k-points, 5 steps) on 16 vCPUs (AMD EPYC).", "r²SCAN+rVV10 single point with band energies (8 atoms, 180 k-points, bands at 195 k-points): 10 s on 16 vCPUs (AMD EPYC).", "r²SCAN+rVV10 single point with density of states (8 atoms, 72 k-points, 576-point k-mesh for the density of states): 10 s on 16 vCPUs (AMD EPYC).", "r²SCAN+rVV10+SOC single point with density of states (8 atoms, 72 k-points, 576-point k-mesh for the density of states): 24 s on 16 vCPUs (AMD EPYC).", "Together these used 25 vCPU-minutes."]}}